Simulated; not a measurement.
{"formula": "CuAlO2", "space_group": "P6_3/mmc", "property": "point defect", "of": {"defect": "Al on Cu's site"}, "method": {"name": "HSE06 supercell at one k-point, with the atoms held where r²SCAN left them after a search in PBEsol, and corrected for its size", "program": "VASP 6.6.1, with our DFT code for the band gap and the permittivities, and pydefect 0.10.1 for the correction", "known_error": "This sort of defect wasn't checked systematically, but donors' levels deeper than 0.1 eV were 0.3 eV from measured ones on average, and anion vacancies' 0.5 eV."}, "notes": ["Charges from +2 to −2 were calculated, in a supercell of 96 atoms whose images lie 9.9 Å apart. There, at one mean-value k-point, away from Γ, VASP relaxed 13 defect structures with PBEsol, and then, with r²SCAN, the best at each charge that the defect held. A relaxation stops, often at its first step in the second functional, once it is predicted to gain under 4 meV more in the first or 8 meV in the second, and that gain is counted. One that runs out of steps may have up to 50 meV left. The size correction (after Kumagai and Oba) uses a static permittivity of 6.7 to 10.2 by axis.", "The remaining notes are on the crystal's structure and ground state.", "r²SCAN puts Cu's and Ag's filled d levels too high, so such a compound's gap is typically 0.8 to 1.5 eV too narrow, and can close."], "caution": "Some of these results are doubtful; see the notes after them.", "structure": {"cell": {"a": 2.845, "c": 11.295}, "sites": [["Cu", "2c", "1/3", "2/3", 0.25], ["Al", "2a", 0, 0, 0], ["O", "4f", "1/3", "2/3", 0.0853]], "relaxed_in": "r²SCAN", "starting_structure": "a measured one from the Crystallography Open Database"}, "values": {"host_band_gap_eV": 3.49, "stable_charges": [2, 1, 0, -1, -2], "transition_levels": [{"charges": "+2/+1", "above_valence_band_eV": 0.93, "below_conduction_band_eV": 2.57}, {"charges": "+1/0", "above_valence_band_eV": 1.7, "below_conduction_band_eV": 1.79}, {"charges": "0/-1", "above_valence_band_eV": 3.01, "below_conduction_band_eV": 0.49}, {"charges": "-1/-2", "above_valence_band_eV": 3.41, "below_conduction_band_eV": 0.09}]}, "ground_state": {"method": "r²SCAN", "program": "our DFT code", "energy_above_hull_meV_per_atom": 0, "magnetic_order": "none"}, "notes_on_the_results": {"notes": ["VASP then ran HSE06 on five of the defect's structures and on the perfect cell, with the atoms held. Those are the states that were stable in r²SCAN or might become so, and the hybrid hasn't tested any other charge. The valence-band top is the perfect cell's highest level, moved by r²SCAN's step from its k-point to the true top, and the gap of 3.5 eV is HSE06's by our DFT code.", "As the Fermi level rises through the gap, the defect's charge goes from +2 to +1, then 0, then −1, then −2. (+2/+1) lies 0.93 eV above the valence-band top and 2.57 eV below the conduction-band bottom. (+1/0) lies 1.70 eV above the valence-band top and 1.79 eV below the conduction-band bottom. (0/−1) lies 3.01 eV above the valence-band top and 0.49 eV below the conduction-band bottom. (−1/−2) lies 3.41 eV above the valence-band top and 0.09 eV below the conduction-band bottom.", "Counting from the valence-band top, the study from r²SCAN's energies, in the same gap, has (+2/+1) at 1.12 eV; (+1/0) at 1.84 eV; (0/−1) at 3.09 eV.", "At a charge of +2, it has 2 O at 1.77 Å, where Cu had 2 O at 1.86 Å. At a charge of +1, with one unpaired electron and 62% of the atoms' spin on one Al, three Cu and two O, it has 2 O at 1.83 Å, where Cu had 2 O at 1.86 Å. At a charge of 0, it has 2 O at 1.89 Å, where Cu had 2 O at 1.86 Å. At a charge of −1, with one unpaired electron and 62% of the atoms' spin on three Cu and one Al, it has 2 O at 1.93 Å, where Cu had 2 O at 1.86 Å. At a charge of −2, with two unpaired electrons and 71% of the atoms' spin on six Cu and one Al, it has 2 O at 1.96 Å, where Cu had 2 O at 1.86 Å.", "That near the conduction-band bottom, and at so high a charge, (−1/−2) may not lie in the gap at all, given the error of the correction for the cell's size.", "Each charge's spin was chosen at a k-point that splits degenerate levels, and in PBEsol unless another came close there, so a higher one may be the true one. This Al has its usual valence at a charge of +2, so at −2 the last electrons may be trapped on the host's atoms beside it. Only the nearest neighbours are listed, so longer bonds may be left out.", "HSE06 often makes so wide a gap too narrow, by a few tenths of an eV or, in the widest, by over 2 eV, so levels may lie further from one edge or both than is given, and one just inside the true gap may be missed."]}, "run_times": {"this_property": ["Our DFT code, r²SCAN single point (8 atoms, 128 k-points): 3 s on 4 vCPUs (AMD EPYC 9R45).", "Our DFT code, HSE06 single point with band energies (8 atoms, 128 k-points, bands at 4 k-points): 19 s on 16 vCPUs (Intel Xeon).", "Our DFT code, r²SCAN single point with band energies (8 atoms, 300 k-points, bands at 4 k-points): 5 s on 4 vCPUs (Intel Xeon 6975P-C).", "Our DFT code, r²SCAN DFPT Γ-point phonons, permittivity and Born charges with their ground state (8 atoms, 300 k-points, further k-points of its own for the field's response): 28 s on 4 vCPUs (AMD EPYC 9R45).", "pydefect, finite-size charge corrections, 18 runs: 2 to 3 s each on 4 vCPUs, summing to 46 s.", "Its runs, timed or not, include those on the perfect crystal, and the semilocal search for the defect's structures."]}}